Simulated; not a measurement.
{"formula": "Sr2ZnN2", "space_group": "I4/mmm", "property": "a calculation that gave no result", "of": {"calculation": "a search for hops in a learned potential", "settings": {"ion": "N", "by": "interstitial"}}, "method": {"name": "a search for hops in a learned potential, for the crystal as relaxed in r²SCAN", "program": "UPET 0.3.1, and the DFT code"}, "notes": ["The remaining notes are on the crystal's structure and ground state.", "The gap in r²SCAN is typically 20 to 30% too narrow, by our tests."], "structure": {"cell": {"a": 3.853, "c": 12.773}, "sites": [["Sr", "4e", 0, 0, 0.3415], ["Zn", "2a", 0, 0, 0], ["N", "4e", 0, 0, 0.1425]], "relaxed_in": "r²SCAN", "starting_structure": "a measured one from the Crystallography Open Database"}, "ground_state": {"method": "r²SCAN", "program": "dft", "energy_above_hull_meV_per_atom": 0, "magnetic_order": "none"}, "notes_on_the_results": {"notes": ["No barrier is given for interstitial N, since the search in the learned potential failed to reach the saddle of a hop that may decide the barrier, and a second search, in PET-OMat, gave no sound path either. So DFT had no sound path to calculate. The search ran in the learned potential PET-MAD, in a supercell of 45 atoms that repeats every 10.4 Å, with the crystal's lattice held. The interstitial and its saddles were then relaxed again in a cell of 270 atoms (17.2 Å), whose energies are given. The potential has no notion of charge. The interstitial can rest in several forms. Form A is at (0.50, 0.50, 0.30), with 1 N at 1.24 Å. Form B, which is 0.37 eV higher, is at (0.12, 0.12, 0.14), with 1 Zn at 1.99 Å and 1 N at 1.28 Å. Energies are counted from the interstitial's lowest form. The interstitial's lowest hops are one from form A to form B, of 0.69 Å along c, with its saddle at 0.40 eV; one from form B to form B, of 0.65 Å, at 0.55 eV; one from form A to form A, of 3.91 Å in the ac plane, at 1.32 eV; one from form A to form B, of 3.91 Å in the bc plane, at 1.33 eV; one from form B to form B, of 4.33 Å, at 1.58 eV. Of 40 candidate hops, 16 were followed to a saddle. The search dropped 3 of the 40 beforehand, for lying over about 5 eV halfway or for sliding to another resting place. As the potential relaxes them, without DFT, the hops that it followed to a saddle cross the crystal in the ab plane at 1.32 eV, which is at best an upper limit. That figure doesn't count as a value. Halfway along, and roughly relaxed by the potential in the smaller cell, 2 hops whose saddles weren't reached lie at 0.30 eV and 1.67 eV. The search broke down there, so that is no result. One of their bands had its highest image at 3.05 eV when given up, which is no result either. The search was then repeated with PET-OMat as the potential. As the potential relaxes them, without DFT, the hops that it followed to a saddle cross the crystal in the ab plane at 1.39 eV, which is at best an upper limit. That figure doesn't count as a value. Halfway along, and roughly relaxed by the potential in the smaller cell, one hop whose saddle wasn't reached lies at 1.31 eV. The search broke down there, so that is no result. Its band had its highest image at 1.71 eV when given up, which is no result either. Every barrier, place, length and energy here, but the perfect crystal's, comes from structures that the learned potential relaxed and DFT didn't. Fixed settings of the search for hops, unless a run says otherwise: BFGS relaxes the defect's forms to 0.015 eV/Å or for 150 steps, whichever comes first. Each hop is first relaxed halfway along, in up to 5 of the roomiest ways past the atoms in between. Only hops that may bear on a barrier, and a few more, get a band, by one of those ways. Another way gets one only if its middle lies below that band's top, so a lower way can be missed. A band starts with 5 to 9 images between its ends, and has springs of 1 eV/Å² and the improved tangent. FIRE moves it to 0.3 eV/Å or for 25 steps, and then, with its top image climbing and looser limits for the others, to 0.04 eV/Å or for 80 steps. A band that passes a resting place is split there. A top image that hasn't settled is then moved on its own, by BFGS. A hop is given up if its ends relax to other places, if over 0.12 eV/Å is left on its top image, or if an atom jumps over 2.2 Å between images. In a larger cell BFGS relaxes each form and saddle to 0.01 eV/Å or for 110 steps, with a saddle kept from moving along its unstable mode, or along its band if none is found. It counts as lost there if its fastest atom's distance to one of its 4 nearest neighbours changes by over 0.3 Å. Any band still running 120 minutes into the search is stopped, and so is any relaxation at 180 minutes. Fixed settings of the denser bands in PET-MAD: up to 12 hops that still have no saddle, and may decide the easiest path or the barrier that was asked for, get such bands from two starts, and keep the lower. Those have 7 to 35 images between their ends, whatever number the run has set, and springs of 5 eV/Å². FIRE moves them whole for up to 250 steps, and only then do their top images climb, by BFGS. They are given up 220 minutes into the search, and in this potential the search's other two limits on time are 180 minutes longer than usual. Within one search, any second potential only recalculates the energies, with no atom moved, and its figures aren't given here."]}, "run_times": {"this_calculation": ["The learned potential PET-MAD, relaxations and nudged elastic bands for an interstitial's hops, then single points of the smaller cell in PET-OMat (46 atoms, at least 16 paths, minima and saddles relaxed again with 271 atoms): 4.3 h on 16 vCPUs (AMD EPYC).", "The learned potential PET-OMat, relaxations and nudged elastic bands for an interstitial's hops, then single points of the smaller cell in PET-MAD (46 atoms, at least 21 paths, minima and saddles relaxed again with 271 atoms): 4.1 h on 16 vCPUs (AMD EPYC).", "Together these used 135 vCPU-hours."]}}